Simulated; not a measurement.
{"formula": "MgAl2Te2Se2", "space_group": "P1", "property": "lattice thermal conductivity", "of": {"temperature_K": 600}, "method": {"name": "the phonons' Boltzmann equation with three-phonon, four-phonon and isotope scattering, and wave-like tunnelling between branches, on forces from r²SCAN+rVV10", "program": "The DFT code, phono3py 4.13 and FourPhonon 1.3, with our own scripts for the force constants", "known_error": "In our test of r²SCAN near 300 K on 44 crystals that are bonded in three dimensions, it lay typically 13% above single crystals' measured values and 50% above polycrystals', and one in ten was off by a factor of 2."}, "notes": ["Te and Se are ordered here on sites with like surroundings, over which a real sample may mix them at random. The conductivity is the ordered model's. Scattering by disorder is left out, so the disordered alloy's may be several times lower, above all where it mixes unlike masses.", "The conductivity is a mean over directions, for the perfect lattice as it is at 0 K, whether or not that survives to this temperature.", "The force constants were fitted to the forces in 296 randomly displaced supercells, with Born charges found by perturbation theory with r²SCAN.", "The strongest bonds set the cubic forces' share, which says little of a loosely held atom.", "The carriers' medians are weighted by the heat that each mode carries, and that of the free path needn't be the product of the other two. These medians follow whichever modes still carry the heat, so more scattering can raise them.", "Branches are counted from the lowest at each wavevector.", "The phonons' mesh has 1,573 wavevectors, and a listed mode's share of the heat is that of all its equivalent wavevectors together. The modes nearest Γ also stand for the longer waves that the mesh misses, so their shares, and those of the lowest frequencies, depend on the mesh. The four-phonon rates are sampled at random, so the lifetime and share of a mode that is scattered mostly that way can be far off.", "Tunnelling between branches is in the conductivity, and is left out of the shares of the heat and of the medians.", "An element's sites are numbered in the order in which the structure lists them.", "Wavevectors q are in the reciprocal axes of the conventional cell.", "The values leave out spin–orbit coupling.", "The remaining notes are on the crystal's structure and ground state.", "The gap in r²SCAN+rVV10 is typically 20 to 30% too narrow, by our tests."], "values": {"conductivity_W_per_m_K": 3.0, "conductivity_by_axis_W_per_m_K": {"a": 2.5, "b": 2.7, "c": 3.5}, "principal_conductivities_W_per_m_K": [2.5, 2.7, 3.7], "isotopically_pure_conductivity_W_per_m_K": 3.0, "conductivity_in_100_nm_grains_W_per_m_K": 2.0, "conductivity_by_axis_within_one_100_nm_grain_W_per_m_K": {"a": 1.7, "b": 1.8, "c": 2.3}, "frequency_below_which_heat_is_carried_in_100_nm_grains_cm-1": {"50%": 44, "90%": 97}, "percent_of_heat_by_the_lowest_three_branches_in_100_nm_grains": 73, "lattice_thermal_diffusivity_mm2_per_s": 2.1, "isochoric_heat_capacity_MJ_per_m3_K": 1.41, "heat_carriers": {"median_free_path_nm": 40, "median_speed_km_per_s": 2.1, "median_lifetime_ps": 18, "percent_of_heat_capacity_that_carries_half_the_heat": 1.2}, "frequency_below_which_heat_is_carried_cm-1": {"50%": 37, "90%": 89}, "percent_of_heat_by_frequency_cm-1": {"0 to 20": 20, "20 to 40": 37, "40 to 60": 22, "60 to 80": 8, "80 to 100": 7, "100 to 120": 2, "over 120": 4}, "percent_of_heat_by_branch": {"1": 32, "2": 28, "3": 22, "4": 2, "5": 2, "6": 3, "7 to 21": 10}, "modes_that_carry_the_most_heat": [{"branch": 1, "at": "q = (1/13, 0, 0)", "equivalent_wavevectors": 2, "frequency_cm-1": 9, "speed_km_per_s": 2.6, "lifetime_ps": 180, "percent_of_heat": 1.9}, {"branch": 1, "at": "q = (0, 1/11, 0)", "equivalent_wavevectors": 2, "frequency_cm-1": 12, "speed_km_per_s": 2.9, "lifetime_ps": 110, "percent_of_heat": 1.6}, {"branch": 1, "at": "q = (0, 1/11, −1/11)", "equivalent_wavevectors": 2, "frequency_cm-1": 10, "speed_km_per_s": 2.2, "lifetime_ps": 160, "percent_of_heat": 1.3}, {"branch": 3, "at": "q = (0, 1/11, 0)", "equivalent_wavevectors": 2, "frequency_cm-1": 20, "speed_km_per_s": 3.6, "lifetime_ps": 58, "percent_of_heat": 1.3}, {"branch": 3, "at": "q = (1/13, 0, 0)", "equivalent_wavevectors": 2, "frequency_cm-1": 19, "speed_km_per_s": 3.9, "lifetime_ps": 54, "percent_of_heat": 1.2}, {"branch": 3, "at": "q = (0, 0, 1/11)", "equivalent_wavevectors": 2, "frequency_cm-1": 20, "speed_km_per_s": 3.7, "lifetime_ps": 57, "percent_of_heat": 1.2}, {"branch": 3, "at": "q = (0, 1/11, −1/11)", "equivalent_wavevectors": 2, "frequency_cm-1": 25, "speed_km_per_s": 4.3, "lifetime_ps": 35, "percent_of_heat": 1.1}, {"branch": 3, "at": "q = (1/13, 0, −1/11)", "equivalent_wavevectors": 2, "frequency_cm-1": 22, "speed_km_per_s": 4.0, "lifetime_ps": 42, "percent_of_heat": 1.1}], "heat_capacity_weighted_anharmonic_linewidth_percent_of_frequency": 2.2, "cubic_forces_at_classical_thermal_displacements_percent_of_harmonic": 26, "four_phonon_percent_of_heat_carrying_phonons_scattering": 15, "tunnelling_percent_of_conductivity": 3}, "structure": {"cell": {"a": 5.94, "b": 6.008, "c": 6.936, "alpha": 114.33, "beta": 114.49, "gamma": 90.23}, "sites": [["Mg", "1a", 0, 0, 0], ["Al", "1a", 0.2729, 0.7729, 0.4965], ["Al", "1a", 0.4985, 0.5416, 0.9941], ["Te", "1a", 0.1174, 0.1567, 0.7205], ["Te", "1a", 0.8696, 0.4176, 0.2728], ["Se", "1a", 0.3982, 0.8901, 0.2565], ["Se", "1a", 0.6092, 0.6337, 0.7338]], "relaxed_in": "r²SCAN+rVV10", "starting_structure": "a calculated one from the Open Quantum Materials Database"}, "ground_state": {"method": "r²SCAN+rVV10", "program": "dft", "energy_above_hull_meV_per_atom": 15, "magnetic_order": "none"}, "notes_on_the_results": {"notes": ["The direction of the lowest principal value lies 24° from a.", "The conductivity would be 19% higher without four-phonon scattering, and 1% lower in the relaxation-time approximation.", "Our own correction for the longest sound waves, which phono3py's mesh samples poorly, gives 10% of the conductivity.", "The grains' walls are taken to scatter every phonon. The conductivity in grains includes 0.08 W/(m K) of tunnelling, which was calculated again with the walls' scattering added to the modes' widths. The values by axis within one grain include tunnelling.", "By the fitted force constants, the lowest optical mode at Γ is 70 cm⁻¹, with 64% of its kinetic energy on Te (42% on Te2 and 22% on Te1) and 25% on Se (18% on Se1); and the lowest mode of the waves that double the cell, at q = (0, 1/2, 1/2), is 38 cm⁻¹, with 64% of its kinetic energy on Te (34% on Te1 and 30% on Te2), 21% on Se (16% on Se1) and 11% on Al. Under 40 cm⁻¹ the fit can be off by tens of cm⁻¹, and can hide a weak instability. A mode can be low because its atoms are heavy, so these shares needn't show which atom is held most loosely.", "A separate calculation of its harmonic spectrum, by frozen waves, found no imaginary mode at its own wavevectors."]}, "run_times": {"this_property": ["Drawing of randomly displaced supercells: 1 s on 4 vCPUs (AMD EPYC).", "r²SCAN+rVV10 single point, 188 runs: from 5 s (35 atoms, 6 k-points) to 34 s (28 atoms, 12 k-points) on 16 vCPUs, summing to 32 min.", "r²SCAN+rVV10 single point, 112 runs: from 14 s (21 atoms, 9 k-points) to 34 s (28 atoms, 2×2×2 k-mesh) on 4 vCPUs, summing to 37 min.", "r²SCAN DFPT permittivity and Born charges with their ground state (7 atoms, 96 k-points, further k-points of its own for the field's response): 14 s on 16 vCPUs (AMD EPYC).", "phono3py and FourPhonon, phonon Boltzmann transport with three-phonon scattering and randomly sampled four-phonon processes, after a fit of force constants to given forces (7 atoms, 1,573 three-phonon q-points): 10 min on 16 vCPUs (AMD EPYC).", "Together these used 14 vCPU-hours."]}}